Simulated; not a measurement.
{"formula": "BaMgF4", "space_group": "Cmc2_1", "property": "large polarons", "method": {"name": "r²SCAN, by Fröhlich's model and Feynman's solution of it, from the band masses, the Born charges and the vibrations at Γ", "program": "our DFT code", "known_error": "In our tests on six simple semiconductors and halides, the electrons' coupling lay within 20% of the value that follows from measurements in five (listed by Devreese, arXiv:cond-mat/0004497) and was half of it in CuCl (whose measured phonon we took from memory), and holes, edges of d or f bands and compounds of Pb, Bi or Po weren't tested."}, "notes": ["Masses are in electron masses, at the polar phonons' energy from each band edge, and α is the Fröhlich coupling. The model leaves out short-range forces, which can trap a carrier whatever its α.", "Here k is in the reciprocal vectors of the cell that is given.", "The remaining notes are on the crystal's structure and ground state.", "The gap of a halide in r²SCAN is typically 25 to 35% too narrow, by our tests."], "caution": "Some of these results are doubtful; see the notes after them.", "structure": {"cell": {"a": 4.124, "b": 14.477, "c": 5.819}, "sites": [["Ba", "4a", 0, 0.148, 0], ["Mg", "4a", 0, 0.4141, 0.0366], ["F", "4a", 0, 0.079, 0.5453], ["F", "4a", 0, 0.3039, 0.2337], ["F", "4a", 0, 0.333, 0.772], ["F", "4a", 0, 0.4753, 0.3462]], "relaxed_in": "r²SCAN", "starting_structure": "a measured one from the Crystallography Open Database"}, "values": {"electron_frohlich_coupling": 5.05, "electron_polaron_binding_meV": 212, "electron_polaron_mass_m_e": 2.2, "hole_frohlich_coupling": null, "hole_polaron_binding_meV": null, "hole_polaron_mass_m_e": null, "mean_longitudinal_polar_phonon_meV": 39}, "ground_state": {"method": "r²SCAN", "program": "our DFT code", "energy_above_hull_meV_per_atom": 4, "magnetic_order": "none"}, "repeats": [{"of": "large polarons", "report": ["Where the record gives no value, any figure that this repeat has for it isn't a value either.", "Large polarons: repeated with the electronic permittivity and Born charges from finite fields in VASP with r²SCAN, and the bands from VASP, at its own edges.", "ε∞ is 2.22 and ε₀ is 10.5, and 1/ε∞ − 1/ε₀, as a mean over directions, is 0.352. The longitudinal polar modes that screen most lie between 15 and 70 meV. One mean stands for them only roughly.", "Electrons, at Γ: the conductivity mass is 0.54, and α uses ⟨√m⟩² = 0.54. With a mean phonon of 39 meV, α is 5.04 and the length √(ħ/2mω) is 13.4 Å. The polaron is bound by 213 meV, and its mass is 2.2.", "Holes, at a point near k = (0.46, 0.02, 0): the conductivity mass is 8.2, and α uses ⟨√m⟩² = 13. With a mean phonon of 38 meV, α is 25.51 and the length √(ħ/2mω) is 2.8 Å. The polaron is bound by 2730 meV, and its mass is 390000. With the band's anisotropy, the coupling is taken to add to the mass as α = 39.61 would in a round band. By direction and band, the masses run from about 2.8 to 42 or more, so one mass stands for them only roughly. The polaron's binding and mass are unsure, since so strongly coupled a carrier may well trap itself and hop, which a large polaron's model doesn't describe. None of these numbers for the holes counts as a value, since in r²SCAN they would be shared with another valley at a point near k = (0.34, 1, 0.41), within 0.05 eV of this one, which the model leaves out."]}], "notes_on_the_results": {"notes": ["ε∞ is 2.23 and ε₀ is 10.6, and 1/ε∞ − 1/ε₀, as a mean over directions, is 0.351. The longitudinal polar modes that screen most lie between 15 and 70 meV. One mean stands for them only roughly.", "Electrons, at Γ: the conductivity mass is 0.54, and α uses ⟨√m⟩² = 0.54. Summed over the polar modes, α is 5.05, and with a mean phonon of 39 meV the length √(ħ/2mω) is 13.5 Å. The polaron is bound by 212 meV, and its mass is 2.2.", "Holes, at a point near k = (0.46, 0.02, 0): the conductivity mass is 8.2, and α uses ⟨√m⟩² = 13. Summed over the polar modes, α is 25.45, and with a mean phonon of 38 meV the length √(ħ/2mω) is 2.8 Å. The polaron is bound by 2700 meV, and its mass is 380000. With the band's anisotropy, the coupling is taken to add to the polaron's mass as α = 39.33 would in a round band. By direction and band, the masses run from about 2.8 to 41 or more, so one mass stands for them only roughly. The polaron's binding and mass are unsure, since so strongly coupled a carrier may well trap itself and hop, which a large polaron's model doesn't describe. None of these numbers for the holes counts as a value, since in r²SCAN another valley at a point near k = (0.51, 0, 0.37), or a flat stretch of the band, lies within 0.05 eV of their edge, and the model leaves that out."]}, "run_times": {"this_property": ["Our DFT code, r²SCAN DFPT Γ-point phonons, permittivity and Born charges with their ground state (12 atoms, 48 k-points, further k-points of its own for the field's response): 18 s on 16 vCPUs (AMD EPYC).", "Our DFT code, r²SCAN single point with band energies, 5 runs (12 atoms, 48 k-points): from 8 s (bands at 1 k-point) to 15 s (bands at 56 k-points) on 4 vCPUs (AMD EPYC), summing to 57 s.", "Our DFT code, r²SCAN single point with band energies (12 atoms, 48 k-points, bands at 197 k-points): 11 s on 16 vCPUs (AMD EPYC).", "Together these used 12 vCPU-minutes."]}}